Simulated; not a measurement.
{"formula": "BaSnSi3O9", "space_group": "P-6c2", "property": "quasiparticle band gap", "method": {"name": "G₀W₀ from r²SCAN, without phonons or spin–orbit coupling, but for the values that name the coupling", "program": "dft", "known_error": "In our tests on 11 crystals to which it gave over 7 eV, G₀W₀ from r²SCAN missed the measured band gap by 0.45 eV on average and by up to 0.9, and was too wide in all five oxides and too narrow in three of four fluorides."}, "notes": ["For the gap with spin–orbit coupling, each band edge is moved as the coupling moves it in r²SCAN.", "Excitons absorb light below this gap: by some tens of meV in a covalent semiconductor, by up to several tenths of an eV in an oxide, and by 1 to 4 eV where molecular ions or separate groups, such as NO₂⁻ or VO₄³⁻, hold them.", "The DFT code gives the quasiparticle levels, and our own scripts extrapolate them in plane waves and k-points and interpolate them onto a denser mesh of k-points."], "caution": "Some of these results are doubtful; see the notes after them.", "values": {"band_gap_eV": 7.14, "gap_type": "indirect", "valence_top_at": "K", "conduction_bottom_at": "Γ", "least_direct_gap_eV": 7.37, "least_direct_gap_at": "Γ", "numerical_error_eV": 0.09, "quasiparticle_weight_at_valence_top": 0.8, "quasiparticle_weight_at_conduction_bottom": 0.86, "gap_between_the_same_states_in_r²SCAN_eV": 4.66, "gap_between_the_same_states_with_bare_exchange_eV": 14.4, "band_gap_with_spin_orbit_eV": 7.14, "least_direct_gap_with_spin_orbit_eV": 7.37}, "structure": {"cell": {"a": 6.753, "c": 9.888}, "sites": [["Ba", "2a", 0, 0, 0], ["Sn", "2c", "1/3", "2/3", 0], ["Si", "6k", 0.4479, 0.0503, 0.25], ["O", "6k", 0.4173, 0.2774, 0.25], ["O", "12l", 0.0873, 0.41, 0.1144]], "relaxed_in": "r²SCAN", "starting_structure": "a measured one from the Crystallography Open Database"}, "ground_state": {"method": "r²SCAN", "program": "dft", "energy_above_hull_meV_per_atom": 0, "band_gap_eV": 4.66, "band_gap_with_spin_orbit_eV": 4.66, "magnetic_order": "none"}, "notes_on_the_results": {"notes": ["Those differ slightly, which adds to the error of any difference between the runs, and can by itself fail a check.", "In r²SCAN the valence-band top is at M, where G₀W₀'s band is too near its own top to tell which is higher.", "On 18 k-points, with the screening and the empty bands cut off at 100 eV, G₀W₀'s gap is an unconverged 6.60 eV. Extrapolating the mesh, from 8 and 18 points, changes that by 0.00 eV. Extrapolating the basis, by runs with harder PAW files and cutoffs of up to 260 eV on a coarser mesh, and by a remainder that is fitted to higher cutoffs in small cells, changes it by +0.54 eV. The numerical error is about ±0.09 eV, mostly from the basis.", "Spin–orbit coupling changes r²SCAN's gap by under 0.02 eV."]}, "run_times": {"this_property": ["G₀W₀@r²SCAN quasiparticle energies with their ground state, 2 runs (28 atoms, 977 bands, 100 eV screening cutoff): 28 s (4 k-points) and 44 s (2×2×2 k-mesh) on 4 vCPUs (AMD EPYC).", "G₀W₀@r²SCAN quasiparticle energies with their ground state (28 atoms, 18 k-points, 977 bands, 100 eV screening cutoff): 42 s on 16 vCPUs (AMD EPYC).", "G₀W₀@r²SCAN quasiparticle energies with their ground state (28 atoms, 4 k-points, 1,052 bands, 105 eV screening cutoff): 5.1 min on 4 vCPUs (AMD EPYC).", "G₀W₀@r²SCAN quasiparticle energies with their ground state (28 atoms, 4 k-points, 1,977 bands, 165 eV screening cutoff): 3.3 min on 16 vCPUs (AMD EPYC).", "G₀W₀@r²SCAN quasiparticle energies with their ground state (28 atoms, 4 k-points, 3,815 bands, 260 eV screening cutoff): 10 min on 60 vCPUs (Intel Xeon).", "r²SCAN single point with band energies (28 atoms, 48 k-points, bands at 4 k-points): 19 s on 4 vCPUs (AMD EPYC).", "r²SCAN+SOC single point with band energies (28 atoms, 48 k-points, with a search for the band edges over many further k-points): 31 s on 16 vCPUs (AMD EPYC).", "Together these used 12 vCPU-hours."]}}